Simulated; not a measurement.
{"property": "energy of a planar fault", "host": "ZnS", "host_structure": "wurtzite", "fault": "I1 stacking fault on (0 0 0 1)", "series": ["The I1 stacking fault on (0 0 0 1) in wurtzite crystals", "Planar faults in wurtzite ZnS"], "definition": "The energy is the excess over the perfect crystal, for each unit of the fault's area. A negative energy means that the faulted crystal lies below the perfect one.", "method": "r²SCAN, with plane waves and PAW, in a periodic cell of 30 atoms with no vacuum, and one fault in its 47 Å. The stacking defines the structure, so none was searched for. The atoms and the cell relaxed along the normal, keeping the threefold symmetry. The plane waves faded out smoothly about a cutoff of 360 eV, with Gaussian smearing of 0.01 eV, and energies are taken to zero width. It was relaxed on 7×7×1 (generalised) k-points, and its energy is on 12×12×1. The DFT code's search for lower electronic states ran on each final structure, and included magnetic ones. HSE06, PBEsol and LDA repeated it as single points on r²SCAN's structures, at 300, 300 and 300 eV. The structures were scaled by 0.994 for PBEsol and 0.983 for LDA, which brings the pure host to that functional's own volume. HSE06 took the coarser mesh, and its energies add r²SCAN's change from that to the finer one. TASK gave band edges alone. There is no spin–orbit coupling, and no vibration or temperature. Neighbours are listed out to 2.85 Å, or to 1.22 times the nearest one's distance if that is more.", "known_errors": "Against measured intrinsic, I2 and single Shockley faults in 20 semiconductors, the median error was 10% (6 mJ/m²) in r²SCAN, 11% in HSE06, 18% in PBEsol and 29% in LDA. r²SCAN missed by a factor of 1.7 to 4.6 in ZnO, where it was low, and in GaN, InN, BeO, ZnS and ZnSe, where it was high. Other stackings' energies weren't checked. Cells half as long again moved 14 faults' energies by 1.2 mJ/m² (0.5%) on average, and at most by 9 (2.5%).", "fault_energy_mJ_per_m2": {"r2SCAN": -6.9, "HSE06": -3.6, "PBEsol": -7.3, "LDA": -9.4}, "agreement": "The methods agree on the sign. They span 5.8, or 85% of their mean size.", "band_edges": {"about": "These are one-electron levels of the repeated cell, with no exciton. Each shift is from the perfect crystal's edge, aligned by the atoms' potentials midway between faults, and a narrowing over the gap means that the bands overlap. r²SCAN looked for the edges at the crystal's valleys and along lines of the plane's zone, and the other functionals took its best k-points, which are in the cell's first two reciprocal vectors. A share is a level's within 6 Å of a fault's middle, where 27% of the atoms lie. A level that the fault binds weakly or repels depends on the faults' spacing, and on the field that their steps of potential leave between them. A shift away from the gap comes from the repetition, and a lone fault has none. Against 12 measured falls of an exciton's energy at stacking faults, HSE06's narrowing had a median error of 23% (0.03 eV). It was within 15% for six of seven faults in 4H-SiC and 78% too large for the (4,1) fault, and 31 to 52% too small in GaN, ZnO and GaAs. Other boundaries' levels weren't checked. Cells half as long again moved five narrowings by 0.02 eV (14%) on average, and more than doubled 3C-SiC's, which is polar.", "HSE06": {"perfect_gap_eV": 3.443, "narrowing_eV": 0.005, "last_filled_level": {"shift_eV": -0.001, "share_near_a_fault": 0.23, "k_in_the_plane": [0.0, 0.0]}, "first_empty_level": {"shift_eV": -0.006, "share_near_a_fault": 0.29, "k_in_the_plane": [0.0, 0.0]}}, "r2SCAN": {"perfect_gap_eV": 2.784, "narrowing_eV": 0.006, "last_filled_level": {"shift_eV": -0.001, "share_near_a_fault": 0.24, "k_in_the_plane": [0.0, 0.0]}, "first_empty_level": {"shift_eV": -0.007, "share_near_a_fault": 0.29, "k_in_the_plane": [0.0, 0.0]}}, "TASK": {"perfect_gap_eV": 4.0, "narrowing_eV": 0.009, "last_filled_level": {"shift_eV": -0.001, "share_near_a_fault": 0.24, "k_in_the_plane": [0.0, 0.0]}, "first_empty_level": {"shift_eV": -0.01, "share_near_a_fault": 0.31, "k_in_the_plane": [0.0, 0.0]}}, "agreement_on_the_narrowing": "Every method is within 0.01 of zero."}, "rise_in_an_electron's_potential_energy_across_the_fault_towards_the_cation_face_eV": {"r2SCAN": -0.011, "HSE06": -0.014, "PBEsol": -0.008, "LDA": -0.004}, "at_the_fault_r2SCAN": {"energy_for_each_cell_of_the_plane_meV": -5.4, "area_of_that_cell_ang2": 12.55, "on_the_coarser_mesh_mJ_per_m2": -6.9, "expansion_along_the_normal_ang": -0.009, "before_relaxing_mJ_per_m2": -6.7, "layers_by_cubic_or_hexagonal_stacking": "hhhhhhhchhhhhhh", "nearest_inequivalent_atoms": [{"element": "S", "height_ang": -5.07, "stacking": "hexagonal", "neighbours_ang": "4 Zn at 2.335", "bader_charge_e": -0.98}, {"element": "Zn", "height_ang": -4.29, "stacking": "hexagonal", "neighbours_ang": "4 S at 2.335", "bader_charge_e": 0.98}, {"element": "S", "height_ang": -1.95, "stacking": "hexagonal", "neighbours_ang": "3 Zn at 2.333, 1 Zn at 2.338", "bader_charge_e": -0.97}, {"element": "Zn", "height_ang": -1.17, "stacking": "cubic", "neighbours_ang": "4 S at 2.333", "bader_charge_e": 0.97}, {"element": "S", "height_ang": 1.16, "stacking": "cubic", "neighbours_ang": "4 Zn at 2.334", "bader_charge_e": -0.97}, {"element": "Zn", "height_ang": 1.95, "stacking": "hexagonal", "neighbours_ang": "4 S at 2.335", "bader_charge_e": 0.97}, {"element": "S", "height_ang": 4.29, "stacking": "hexagonal", "neighbours_ang": "4 Zn at 2.335", "bader_charge_e": -0.98}, {"element": "Zn", "height_ang": 5.07, "stacking": "hexagonal", "neighbours_ang": "4 S at 2.335", "bader_charge_e": 0.98}]}, "perfect_crystal_r2SCAN": {"space_group": "P6_3mc (186)", "unstrained_cell_to_which_the_indices_refer": {"a_ang": 3.807, "b_ang": 3.807, "c_ang": 6.246, "alpha": 90.0, "beta": 90.0, "gamma": 120.0}, "bulk_modulus_at_fixed_shape_and_sites_GPa": 78, "unstrained_gap_eV": 2.78, "atoms": [{"element": "S", "neighbours_ang": "4 Zn at 2.335", "bader_charge_e": -0.98}, {"element": "Zn", "neighbours_ang": "4 S at 2.335", "bader_charge_e": 0.98}]}, "structure_r2SCAN": {"space_group": "R3m (160)", "cell_ang": [[3.807, 0.0, 0.0], [1.903, 3.297, 0.0], [-1.903, 1.099, 46.838]], "atoms_ang": ["Zn 0.000 0.000 0.004", "S 1.903 3.297 2.342", "Zn 1.903 1.099 3.128", "S 1.903 1.099 5.465", "Zn 1.903 3.297 6.251", "S 1.903 3.297 8.588", "Zn 1.903 1.099 9.374", "S 1.903 1.099 11.712", "Zn 1.903 3.297 12.497", "S 1.903 3.297 14.835", "Zn 1.903 1.099 15.620", "S 1.903 1.099 17.958", "Zn 1.903 3.297 18.744", "S 1.903 3.297 21.081", "Zn 1.903 1.099 21.862", "S 1.903 1.099 24.196", "Zn 0.000 2.198 24.980", "S 0.000 2.198 27.318", "Zn 1.903 1.099 28.104", "S 1.903 1.099 30.441", "Zn 0.000 2.198 31.227", "S 0.000 2.198 33.565", "Zn 1.903 1.099 34.350", "S 1.903 1.099 36.688", "Zn 0.000 2.198 37.473", "S 0.000 2.198 39.811", "Zn 1.903 1.099 40.596", "S 1.903 1.099 42.934", "Zn 0.000 2.198 43.720", "S 0.000 2.198 46.057"]}, "run_times": ["r²SCAN relaxation of the perfect crystal, in the DFT code (4 atoms): 10 s on 8 vCPUs (AMD EPYC).", "r²SCAN relaxation of a fault, with single points of it and of the perfect crystal, in the DFT code (30 atoms): 425 s on 16 vCPUs (Intel Xeon).", "HSE06 single points on r²SCAN's structures, in the DFT code (32 atoms): 232 s on 16 vCPUs (AMD EPYC).", "PBEsol search for the perfect crystal's volume, in the DFT code (4 atoms): 4 s on 8 vCPUs (AMD EPYC).", "PBEsol single points on r²SCAN's structures, in the DFT code (30 atoms): 77 s on 16 vCPUs (AMD EPYC).", "LDA search for the perfect crystal's volume, in the DFT code (4 atoms): 4 s on 8 vCPUs (AMD EPYC).", "LDA single points on r²SCAN's structures, in the DFT code (30 atoms): 51 s on 16 vCPUs (Intel Xeon).", "TASK single points on r²SCAN's structures, in the DFT code (30 atoms): 275 s on 16 vCPUs (AMD EPYC)."]}